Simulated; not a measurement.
{"formula": "Y2Ti3Si4", "space_group": "P2_1/c", "property": "electric field gradients and quadrupole couplings", "method": {"name": "r²SCAN", "program": "dft", "known_error": "In our tests on 74 crystals, none a known magnet or with a U, 83 quadrupole couplings lay typically 10% from the measured ones, but small ones can be far off, and in four salts with nearly degenerate d orbitals Fe's Mössbauer splittings were mostly 1.6 to 3 times too large."}, "notes": ["The gradients are for atoms at rest. Vzz is the tensor's principal value of largest size. A coupling is the size of eQVzz/h, for the isotope's tabulated quadrupole moment Q (Stone, IAEA, INDC(NDS)-0833, 2021). A site's number counts its element's sites in the structure's order.", "The gradients are those of the magnetic state, whose order, uneven filling of the orbitals or slight distortion can give a site a gradient or an asymmetry that the structure's symmetry forbids. Where it makes a site's atoms differ, the largest is given. An NQR line leaves out the hyperfine field of that order, which would split it."], "caution": "Some of these results are doubtful; see the notes after them.", "structure": {"cell": {"a": 7.051, "b": 7.051, "c": 6.852, "beta": 108.88}, "sites": [["Y", "4e", 0.3096, 0.1694, 0.4327], ["Ti", "2a", 0, 0, 0], ["Ti", "4e", 0.2429, 0.6763, 0.2506], ["Si", "4e", 0.0022, 0.1238, 0.63], ["Si", "4e", 0.4164, 0.5403, 0.6298]], "relaxed_in": "r²SCAN", "starting_structure": "a calculated one from the Alexandria database"}, "values": {"sites": {"Y": {"Vzz_1e21_V_per_m2": 4.16, "asymmetry": 0.41}, "Ti1": {"Vzz_1e21_V_per_m2": 2.41, "asymmetry": 0.32, "Vzz_axis": "at 88° to its shortest bond (to Si)", "isotope": "49Ti", "quadrupole_coupling_size_MHz": 14.4, "highest_NQR_line_MHz": 3.06}, "Ti2": {"Vzz_1e21_V_per_m2": 1.06, "asymmetry": 0.51, "Vzz_axis": "at 36° to its shortest bond (to Si)", "isotope": "49Ti", "quadrupole_coupling_size_MHz": 6.34, "highest_NQR_line_MHz": 1.32}, "Si1": {"Vzz_1e21_V_per_m2": 2.3, "asymmetry": 0.35}, "Si2": {"Vzz_1e21_V_per_m2": 2.22, "asymmetry": 0.59}}}, "ground_state": {"method": "r²SCAN", "program": "dft", "energy_above_hull_meV_per_atom": 0, "magnetic_order": "ferromagnetic"}, "notes_on_the_results": {"notes": ["At Y, Si1 and Si2, a coarser mesh of k-points may change the gradient by up to a quarter, or by 0.04 × 10²¹ V/m² where it is small.", "The remaining notes are on the crystal's structure and ground state.", "DFT often gives a metal weak moments that the real one lacks, so this one's may not be real."]}, "run_times": {"this_property": ["r²SCAN single point with electric field gradients, 2 runs (18 atoms, spin-polarised): 64 s (280 k-points) and 2.2 min (576 k-points) on 16 vCPUs (AMD EPYC)."]}}